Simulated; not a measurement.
{"title": "Selective deposition: Ru(tmm)(CO)₃ [tricarbonyl(trimethylenemethane)ruthenium] on a layer of the inhibitor SiMe₂(NMe₂)₂ [bis(dimethylamino)dimethylsilane] on amorphous Al₂O₃ with 7.2 OH per nm²", "layer": {"each_molecule_binds_by": "SiMe₂(NMe₂)₂ + H* → SiC₄H₁₂N* + C₂H₇N", "molecules_in_the_full_cell": 2, "molecules_per_nm2": 1.8, "note": "The layer is taken as given here, whether or not it would form and last at a process's temperature."}, "notation": "A star marks what is bound to the surface, and an inhibitor's group is written as its formula in square brackets.", "series": [{"series": "Selective deposition: Ru(tmm)(CO)₃ [tricarbonyl(trimethylenemethane)ruthenium] on a layer of SiMe₂(NMe₂)₂ [bis(dimethylamino)dimethylsilane] on each surface", "what_changes": "the surface"}, {"series": "Selective deposition: each precursor on a layer of SiMe₂(NMe₂)₂ [bis(dimethylamino)dimethylsilane] on amorphous Al₂O₃ with 7.2 OH per nm²", "what_changes": "the precursor"}, {"series": "Selective deposition: Ru(tmm)(CO)₃ [tricarbonyl(trimethylenemethane)ruthenium] on a layer of each inhibitor on amorphous Al₂O₃ with 7.2 OH per nm²", "what_changes": "the inhibitor"}], "method": {"slab": "The slab was cut from a glass that the learned potential PET-MAD-S 1.6 quenched from the melt, and that r²SCAN+rVV10 relaxed to zero stress. Its lower part is held, and carries three split water molecules. That potential placed the water, and annealed the slab, and r²SCAN+rVV10 then chose among several forms. Learned potentials proposed the layer's packing. For this record DFT relaxed all but the 52 held atoms of the slab's 145 (Al₃₆Si₂C₈H₃₆N₂O₆₁), in a periodic cell of 10.36 by 10.70 Å at 90° (1.11 nm²) that is 35 Å high. Those atoms and that height are the full layer's.", "dft": "Plane-wave PAW DFT, with a cutoff of 540 eV (around which the plane waves fade out), the Γ point alone, Gaussian smearing of 0.01 eV and a dipole correction. Each gas is one molecule in a box, at the same cutoff. Structures were converged on r²SCAN+rVV10's own forces, to 0.05 eV/Å, or at worst 0.1, unless a doubt says otherwise, by our optimiser, in which a learned potential only chooses the next point. Each energy is then a single point with a search for lower electronic states, magnetic ones included. The values in HSE06-D3(BJ), optB88-vdW, rev-vdW-DF2 and ωB97M-V are such single points on r²SCAN+rVV10's structures, and not those methods' own minima or saddles.", "search": "The structures were proposed by the potential PET-MAD (PET-MAD-S 1.6, learned from r²SCAN without spin), with D3(BJ) added. For binding, the whole precursor was dropped on the layer from up to 32 starts, and the lowest were briefly annealed with the layer. A reaction's own start counts as bound too, unless the potential's way in to it has a hump that would hinder it. A lower start behind such a hump is noted, or listed as a reaction if it binds by over 1.8 eV. Each search's energies count from the lowest, in DFT, of a few forms of the layer alone, among them any lower one that it had itself made. These reactions were searched, unless a note says otherwise: the sort that is fastest on the clean face and up to two others, at the roomiest places that the layer leaves, and the likeliest of a few sorts of attack on the inhibitor. For each, the precursor was lowered into the layer from up to 32 starts, held with its bonds half made, and annealed. The lowest structures were climbed to saddles, or scanned along those bonds. Where the top was low, the precursor was also drawn back out by stages, to look for a higher point on its way in. DFT then converged the best path's top and its products, but didn't follow the path between them. A saddle has a negative curvature in DFT along the reacting bonds, and may have soft unstable motions besides. Where none was reached, the top is a structure that springs held, without the springs' energy, which can lie above or below the true saddle. Where the way in has a top too, the values are for the one whose free energy at 500 K is estimated to be higher, and each rate takes whichever is higher by its own method and temperature. A second learned potential also annealed some of the best structures, and its structure is used where DFT found that clearly lower. A lower pose or path, or another reaction altogether, may exist.", "states": "All of these are r²SCAN+rVV10's, unless a key names another method. An atom's number is its place in the cell, and a bonded neighbour is any atom within about 1.3 times the sum of the covalent radii, which at a saddle can be a mere contact. Energies count from the surface before the step, with any arriving gas far away. A slab's gap and edges are those of the whole thin slab at its k-points, surface states and underside included, so they aren't the material's own. The dipole is the whole cell's, and is positive where its positive end is on top. The room above a site is the mean distance to the inhibitors' nearest heavy atom from points 1.5, 3 and 4.5 Å above it, each counted up to 6 Å. Positions are those of the precursor and the atoms that hold it, with the vacuum along +z.", "rates": "Rates are by transition-state theory, from each named method's energies on r²SCAN+rVV10's structures, with a value for each temperature. The spread is the range of the methods' logarithms. rev-vdW-DF2 and optB88-vdW are close kin, so their agreement shows little. Gases are ideal, with their translation, rigid rotation, symmetry number and spin. Calculated vibrations are r²SCAN+rVV10's harmonic ones, of the whole molecule and of the surface's light atoms that it engages. A small imaginary one counts as real, and any under 50 cm⁻¹ is raised to that. Estimated vibrations come from a rule of ours, which turns a gas's rigid motions into soft vibrations and is fitted to calculated ones, so their prefactors are only typical ones. On 919 calculated states, most of them outside that fit, it misses the free energy's thermal part by 12% on average (about 13-fold in a rate at 280 °C), and by far more with bulky ligands, so it's shifted to match a like calculated state where there is one. For a bulky precursor that is bonded or reacting on an insulator's layer, that shift instead comes from fits of ours to how tightly its structure is held, made on about 4,000 calculated states. With each face left out in turn, they miss those states' thermal part by 5% on average (about threefold in a rate at 250 °C). They're less sure in the most crowded states, and at a top that is no saddle. Every site is taken to cover 0.2 nm², to match the calculated one, to ignore its neighbours and to trap each molecule that strikes it while it's empty. Desorption follows from that by detailed balance. “At once” marks a constant over kT/h, about 10¹³ s⁻¹, where this theory fails and no spread is given. A reaction's rate is how fast an unreacted site is converted for good, if that were its only reaction. A product can fall back until its by-product leaves, or until a further step uses it up, which is assumed to take a second. Only the time that a site spends unreacted is counted, so a rate can exceed that step's. The rate includes the wait for a molecule, so it can't exceed the collisions, and methods that all reach that limit may still differ on the barrier. Tunnelling, other conformers and a weakly bound molecule's free gliding are left out, so the spread isn't the whole error. These are single steps on an ideal face, and not rates of growth."}, "known_errors": ["This method's transition states missed our check against measurements: r²SCAN+rVV10 put 18 of 19, mostly of small molecules on silicon and metals, lower against the gas than experiments do, and was off by 0.38 eV on average (76% of their mean size, or 3.7 decades in a rate at 250 °C), and rev-vdW-DF2 by 0.30 eV (59%). A second check judged r²SCAN+rVV10's mean errors by pass marks that we fixed beforehand. Its measurements are mostly of small molecules, and its desorptions mostly of weakly bound ones, near 200 K. The 55 free-energy barriers to desorption from metals were 22% off, mostly too high, which passes, but is no better than guessing one value for all (rev-vdW-DF2 was 30% off, mostly too low, and misses). Without Au and Ag r²SCAN+rVV10's error is 32%, which would miss. The 31 on bare oxides and graphite were 18% off, which passes (rev-vdW-DF2 was 29% off, and misses). The 20 prefactors of desorption were 1.5 decades off, mostly too high, which only just passes, but is no better than guessing one value for all. The 16 free-energy barriers to a first reaction on metals were 26% off, mostly too low, which misses (rev-vdW-DF2 was 26% off, mostly too low, and misses). The 14 free-energy barriers to a layer's decomposition on metals were 51% off, mostly too high, which misses, and is no better than guessing one value for all (rev-vdW-DF2 was 50% off, and misses). The worst was four times too high, in a perfect layer that left its fragments no free site, and 3 more layers gave no value. The 10 chances that a precursor reacts at a collision were 4.2 decades off, too high in 8, which misses, and is no better than guessing one value for all (rev-vdW-DF2 was 4.0 decades off, too high in 8, and misses). About half of those references are our estimates from the dose that saturates a face, whereas the calculation is for its best site. The 12 chances that H₂ or CH₄ reacts at a collision with a metal were 1.6 decades off, too high in 12, which passes (rev-vdW-DF2 was 1.0 decades off, too high in 10, and passes). The 43 full layers' densities were 27% off, which misses. On metals the outcome was right for 42 of 43 molecules that react on heating, and 18 of 27 that leave whole, which misses. Another 5 of its slowest cases hadn't ended. No rate was checked for a precursor of Mo, Ru or Hf, on a native oxide, or for any precursor on a layer.", "The layer is one packing in a small periodic cell, on an ideal slab, and a missing molecule repeats in every cell. A real layer has a range of gaps, and boundaries and dirt, and can spread aside to make room. A co-reactant can also change it, as by hydrolysing a silane's remaining ligands. So these numbers don't say whether a real film grows. No barrier in a layer has been checked against a measurement.", "Forty cases on layers were searched again, from another seed and with twice the effort. In r²SCAN+rVV10, 76 bound states moved by 0.06 eV on average (5% of the binding), and three were lower by 0.2 to 0.9 eV. 126 reactions' tops moved by 0.15 eV (13% of their mean distance from the gas's level): 12 were lower by 0.2 to 1.3 eV, and 14 higher by 0.2 to 1.0. So the fastest rate at 250 °C moved over a hundredfold on 17 of 75 faces. Both searches share their potentials and their rules for sites, and can miss the same path.", "Outside the rates, energies are electronic ones, extrapolated to no smearing, with no zero-point, thermal or entropy terms and no spin–orbit coupling. They hold for this slab and coverage, and the slab's size wasn't varied for this case.", "These are calculated steps on ideal slabs, and no forecast of whether or where a film grows, even where the methods agree. A rule that we built on such steps called 22 of 50 published cases of selective deposition rightly (44%), where always saying “no selectivity” gets 25.", "The Al₂O₃ slab isn't in its lowest form. The values here count from the slab as it was prepared, unless they say otherwise."], "doubts": ["This is one patch of 1.1 nm² of one glass, whose sites differ from each other and from other patches'."], "on_the_full_layer": {"the_layer_alone": {"room_above_the_roomiest_site_Å": 3.2, "gap_eV": {"r²SCAN+rVV10": 3.34, "HSE06-D3(BJ)": 4.23}, "band_edges_from_the_vacuum_eV": {"r²SCAN+rVV10": {"highest_filled": -5.26, "lowest_empty": -1.92}, "HSE06-D3(BJ)": {"highest_filled": -5.93, "lowest_empty": -1.69}}, "dipole_e_Å": -0.13}, "binding": {"value": {"quantity": "adsorption energy of the whole precursor, which is negative where it binds", "eV": {"r²SCAN+rVV10": -0.55, "HSE06-D3(BJ)": -0.57, "optB88-vdW": -0.72, "rev-vdW-DF2": -0.49, "ωB97M-V": -0.6}, "agreement": "The slab's 5 methods with dispersion agree on the sign, and span 0.23 eV, or 42% of r²SCAN+rVV10's value."}, "held_by": "no bond or hydrogen bond, going by distances", "shortest_distances_Å": {"its H to an inhibitor's C": 2.71}, "height_of_its_Ru_above_the_undisturbed_layer's_highest_heavy_atom_Å": 2.3, "bader_charge_of_the_bound_molecule_e": -0.01}, "reactions": [{"sort": "addition of the face's O–H to its tmm ligand and its Ru", "equation": "O–H* + Ru(tmm)(CO)₃ → O–Ru(CO)₃(tmm·H)*"}, {"sort": "loss of its CO to the gas", "equation": "Ru(tmm)(CO)₃ → Ru(tmm)(CO)₂* + CO"}, {"sort": "an attack at a lone pair of the inhibitor's N", "equation": "[C₄H₁₂NSi]* + Ru(tmm)(CO)₃ → [C₄H₁₂NSi]Ru(tmm)(CO)₂* + CO", "outcome": "DFT converged a saddle. On the way in between the inhibitors, the potential found no hump that lay above both its own top of the reaction and a level 1.1 eV under the gas.", "doubts": ["Its by-product was started where a simple model of dispersion holds it well, so it may bind more strongly elsewhere on the surface.", "Some of these results are doubtful; see the notes after them."], "values": [{"quantity": "energy of the saddle, from the layer and the gas apart", "eV": {"r²SCAN+rVV10": 1.55, "HSE06-D3(BJ)": 1.57, "optB88-vdW": 1.31, "rev-vdW-DF2": 1.58, "ωB97M-V": 1.38}, "agreement": "The slab's 5 methods with dispersion agree on the sign, and span 0.27 eV, or 17% of r²SCAN+rVV10's value."}, {"quantity": "barrier, from the bound precursor to the saddle", "eV": {"r²SCAN+rVV10": 2.09, "HSE06-D3(BJ)": 2.14, "optB88-vdW": 2.03, "rev-vdW-DF2": 2.07, "ωB97M-V": 1.98}, "agreement": "The slab's 5 methods with dispersion span 0.16 eV, or 8% of r²SCAN+rVV10's value."}, {"quantity": "reaction energy with all the products on the surface, from the layer and the gas apart", "eV": {"r²SCAN+rVV10": 0.75, "HSE06-D3(BJ)": 0.75, "optB88-vdW": 0.51, "rev-vdW-DF2": 0.84, "ωB97M-V": 0.37}, "agreement": "The slab's 5 methods with dispersion agree on the sign, and span 0.47 eV, or 63% of r²SCAN+rVV10's value."}, {"quantity": "reaction energy with its last product in the gas, from the layer and the gas apart", "eV": {"r²SCAN+rVV10": 0.96, "HSE06-D3(BJ)": 0.95, "optB88-vdW": 0.8, "rev-vdW-DF2": 1.01, "ωB97M-V": 0.61}, "agreement": "The slab's 5 methods with dispersion agree on the sign, and span 0.40 eV, or 42% of r²SCAN+rVV10's value."}], "states": [{"state": "the reaction's top", "energy_eV": 1.55, "lengths_Å": {"Ru146–N138": 2.97, "Ru146–C157": 2.76}, "height_of_its_Ru_above_the_undisturbed_layer's_highest_heavy_atom_Å": 2.0, "bonded_neighbours_Å": {"N138": "C137 1.47, C139 1.47, Si128 1.75", "Ru146": "C161 1.87, C159 1.89, C148 2.08, C150 2.14, C149 2.25, C147 2.32", "C157": "O158 1.14"}, "bader_charges_e": {"N138": -1.48, "Ru146": 0.86, "C157": 1.11}, "gap_eV": {"r²SCAN+rVV10": 2.87, "HSE06-D3(BJ)": 3.76}, "dipole_e_Å": -0.4}, {"state": "the products on the surface", "energy_eV": 0.75, "lengths_Å": {"Ru146–N138": 2.32, "Ru146–C157": 5.7}, "height_of_its_Ru_above_the_undisturbed_layer's_highest_heavy_atom_Å": 1.2, "bonded_neighbours_Å": {"N138": "C137 1.48, C139 1.48, Si128 1.78, Ru146 2.32", "Ru146": "C159 1.87, C161 1.88, C148 2.07, C150 2.18, C149 2.26, C147 2.27, N138 2.32", "C157": "O158 1.13"}, "bader_charges_e": {"N138": -1.44, "Ru146": 0.88, "C157": 1.22}, "gap_eV": {"r²SCAN+rVV10": 3.21, "HSE06-D3(BJ)": 3.95}, "dipole_e_Å": -0.68}, {"state": "the surface without what leaves", "energy_eV": 0.96, "lengths_Å": {"Ru146–N138": 2.32}, "height_of_its_Ru_above_the_undisturbed_layer's_highest_heavy_atom_Å": 1.2, "bonded_neighbours_Å": {"N138": "C137 1.48, C139 1.48, Si128 1.79, Ru146 2.32", "Ru146": "C159 1.87, C161 1.88, C148 2.07, C150 2.18, C149 2.25, C147 2.27, N138 2.32"}, "bader_charges_e": {"N138": -1.43, "Ru146": 0.88}, "gap_eV": {"r²SCAN+rVV10": 3.18, "HSE06-D3(BJ)": 3.92}, "dipole_e_Å": -0.68}], "positions_Å": {"the reaction's top": "Si128 6.85 1.53 18.12; C137 5.14 3.68 17.91; N138 6.34 3.14 18.56; C139 7.41 4.15 18.56; Ru146 5.68 3.27 21.46; C147 3.57 4.17 21.80; C148 4.69 4.94 22.22; C149 5.51 5.50 21.20; C150 5.44 4.34 23.30; H151 2.99 3.64 22.54; H152 3.07 4.45 20.88; H153 6.40 6.05 21.49; H154 5.04 5.81 20.28; H155 6.34 4.83 23.64; H156 4.90 3.79 24.06; C157 3.65 1.93 20.17; O158 2.82 1.29 20.63; C159 5.52 1.56 22.24; O160 5.44 0.58 22.84; C161 7.55 3.26 21.53; O162 8.68 3.35 21.71"}, "notes_on_the_results": {"doubts": ["Its saddle wasn't followed down to the reactants and the products."]}}], "rates": {"celsius": [150, 250, 350], "gas_pressure_Pa": 10, "log10_collisions_with_a_site_per_second": [4.2, 4.2, 4.1], "the_whole_molecule": {"vibrations": "estimated", "entropy_of_adsorption_J_per_mol_K_at_250_C_and_1_bar": -184, "desorption": {"log10_rate_constant_per_second": {"r²SCAN+rVV10": [12.3, "at once", "at once"], "rev-vdW-DF2": ["at once", "at once", "at once"], "optB88-vdW": [10.3, 11.7, 12.6], "HSE06-D3(BJ)": [12.1, "at once", "at once"], "ωB97M-V": [11.7, 12.9, "at once"]}}, "log10_share_of_sites_taken_if_it_did_not_react": {"r²SCAN+rVV10": [-8.1, -9.2, -9.9], "rev-vdW-DF2": [-8.8, -9.7, -10.3], "optB88-vdW": [-6.1, -7.5, -8.5], "HSE06-D3(BJ)": [-7.8, -9.0, -9.7], "ωB97M-V": [-7.5, -8.7, -9.5], "spread": [2.7, 2.2, 1.8]}}, "reactions": [{"equation": "O–H* + Ru(tmm)(CO)₃ → O–Ru(CO)₃(tmm·H)*"}, {"equation": "Ru(tmm)(CO)₃ → Ru(tmm)(CO)₂* + CO"}, {"equation": "[C₄H₁₂NSi]* + Ru(tmm)(CO)₃ → [C₄H₁₂NSi]Ru(tmm)(CO)₂* + CO, where the inhibitor's group is in square brackets", "vibrations": "estimated", "over_its_transition_state_from_the_bound_molecule": {"log10_prefactor_per_second_at_250_C": 13.1, "arrhenius_activation_energy_eV_at_250_C": {"r²SCAN+rVV10": 2.07, "rev-vdW-DF2": 2.04, "optB88-vdW": 2.0, "HSE06-D3(BJ)": 2.12, "ωB97M-V": 1.96}, "log10_rate_constant_per_second": {"r²SCAN+rVV10": [-11.6, -6.9, -3.7], "rev-vdW-DF2": [-11.2, -6.6, -3.4], "optB88-vdW": [-10.7, -6.2, -3.1], "HSE06-D3(BJ)": [-12.1, -7.3, -4.1], "ωB97M-V": [-10.2, -5.8, -2.7], "spread": [1.9, 1.5, 1.4]}}, "log10_reverse_rate_constant_per_second": {"r²SCAN+rVV10": [3.3, 5.1, 6.3], "rev-vdW-DF2": [4.1, 5.7, 6.8], "optB88-vdW": [3.3, 5.1, 6.3], "HSE06-D3(BJ)": [3.0, 4.9, 6.1], "ωB97M-V": [0.8, 3.0, 4.6], "spread": [3.3, 2.7, 2.2]}, "desorption_of_its_by_product": {"log10_rate_constant_per_second": {"r²SCAN+rVV10": ["at once", "at once", "at once"], "rev-vdW-DF2": ["at once", "at once", "at once"], "optB88-vdW": [12.9, "at once", "at once"], "HSE06-D3(BJ)": ["at once", "at once", "at once"], "ωB97M-V": ["at once", "at once", "at once"]}}, "log10_chance_that_a_colliding_molecule_reacts_before_it_leaves": {"r²SCAN+rVV10": [-23.9, -20.2, -17.7], "rev-vdW-DF2": [-24.3, -20.5, -17.9], "optB88-vdW": [-21.1, -17.9, -15.7], "HSE06-D3(BJ)": [-24.2, -20.5, -17.9], "ωB97M-V": [-22.0, -18.6, -16.3], "spread": [3.2, 2.6, 2.2]}, "log10_rate_per_site_per_second_if_it_were_the_only_reaction": {"r²SCAN+rVV10": [-19.7, -16.1, -13.5], "rev-vdW-DF2": [-20.1, -16.3, -13.8], "optB88-vdW": [-16.8, -13.7, -11.6], "HSE06-D3(BJ)": [-20.0, -16.3, -13.7], "ωB97M-V": [-17.7, -14.5, -12.2], "spread": [3.3, 2.6, 2.2]}}]}}, "on_the_layer_with_one_molecule_missing": {"the_layer_alone": {"room_above_the_roomiest_site_Å": 4.9, "gap_eV": {"r²SCAN+rVV10": 3.9, "HSE06-D3(BJ)": 4.78}, "band_edges_from_the_vacuum_eV": {"r²SCAN+rVV10": {"highest_filled": -5.75, "lowest_empty": -1.85}, "HSE06-D3(BJ)": {"highest_filled": -6.41, "lowest_empty": -1.63}}, "dipole_e_Å": -0.07}, "binding": {"value": {"quantity": "adsorption energy of the whole precursor, which is negative where it binds", "eV": {"r²SCAN+rVV10": -0.81, "HSE06-D3(BJ)": -0.84, "optB88-vdW": -0.97, "rev-vdW-DF2": -0.68, "ωB97M-V": -0.87}, "agreement": "The slab's 5 methods with dispersion agree on the sign, and span 0.29 eV, or 36% of r²SCAN+rVV10's value."}, "held_by": "no bond or hydrogen bond, going by distances", "shortest_distances_Å": {"its O to the face's Al": 2.43}, "height_of_its_Ru_above_the_undisturbed_layer's_highest_heavy_atom_Å": -0.4, "bader_charge_of_the_bound_molecule_e": 0.01}, "reactions": [{"sort": "addition of the face's O–H to its tmm ligand and its Ru", "equation": "O–H* + Ru(tmm)(CO)₃ → O–Ru(CO)₃(tmm·H)*", "outcome": "Its products lie above any top that was found, so it rises to them.", "values": [{"quantity": "reaction energy with all the products on the surface, from the layer and the gas apart", "eV": {"r²SCAN+rVV10": -0.09, "HSE06-D3(BJ)": -0.09, "optB88-vdW": -0.28, "rev-vdW-DF2": 0.09, "ωB97M-V": -0.25}, "agreement": "The slab's 5 methods with dispersion disagree on the sign, and span 0.37 eV, about a value near zero."}], "states": [{"state": "the products on the surface", "energy_eV": -0.09, "lengths_Å": {"H101–C132": 1.09, "Ru129–O106": 2.14, "O100–H101": 2.88, "H107–O100": 2.55, "Ru129–C132": 3.38, "O106–H107": 0.96}, "height_of_its_Ru_above_the_undisturbed_layer's_highest_heavy_atom_Å": -0.4, "other_changes_among_the_surface's_own_bonds": "Al75–O79 parted", "bonded_neighbours_Å": {"O100": "Al84 1.74, Al75 1.75", "H101": "C132 1.09", "O106": "H107 0.96, Al75 1.85, Ru129 2.14", "H107": "O106 0.96", "Ru129": "C142 1.85, C140 1.91, C144 1.94, C130 2.26, C133 2.31, C131 2.32, O106 2.14", "C132": "H137 1.09, H101 1.09, H136 1.10, C131 1.49"}, "bader_charges_e": {"O100": -1.68, "H101": 0.03, "O106": -1.31, "H107": 0.57, "Ru129": 1.07, "C132": 0.03}, "gap_eV": {"r²SCAN+rVV10": 2.33, "HSE06-D3(BJ)": 3.44}, "dipole_e_Å": 0.63}]}, {"sort": "loss of its CO to the gas", "equation": "Ru(tmm)(CO)₃ → Ru(tmm)(CO)₂* + CO", "outcome": "DFT converged a saddle. On the way in between the inhibitors, the potential found no hump that lay above both its own top of the reaction and a level 1.1 eV under the gas.", "doubts": ["Some of these results are doubtful; see the notes after them."], "values": [{"quantity": "energy of the saddle, from the layer and the gas apart", "eV": {"r²SCAN+rVV10": 0.85, "HSE06-D3(BJ)": 0.84, "optB88-vdW": 0.57, "rev-vdW-DF2": 0.88, "ωB97M-V": 0.82}, "agreement": "The slab's 5 methods with dispersion agree on the sign, and span 0.31 eV, or 36% of r²SCAN+rVV10's value."}, {"quantity": "barrier, from the bound precursor to the saddle", "eV": {"r²SCAN+rVV10": 1.66, "HSE06-D3(BJ)": 1.69, "optB88-vdW": 1.54, "rev-vdW-DF2": 1.56, "ωB97M-V": 1.7}, "agreement": "The slab's 5 methods with dispersion span 0.16 eV, or 10% of r²SCAN+rVV10's value."}, {"quantity": "that top less the same reaction's on the clean face, each from its own reactants apart, in its own cell and at its own best site, which needn't be the same one", "eV": {"r²SCAN+rVV10": 0.07, "HSE06-D3(BJ)": 0.09, "optB88-vdW": 0.0, "rev-vdW-DF2": 0.01, "ωB97M-V": 0.12}, "agreement": "The slab's 5 methods with dispersion span 0.12 eV, about a value near zero."}, {"quantity": "reaction energy with all the products on the surface, from the layer and the gas apart", "eV": {"r²SCAN+rVV10": 0.11, "HSE06-D3(BJ)": 0.0, "optB88-vdW": -0.13, "rev-vdW-DF2": 0.21, "ωB97M-V": -0.13}, "agreement": "The slab's 5 methods with dispersion disagree on the sign, and span 0.34 eV, or 309% of r²SCAN+rVV10's value."}, {"quantity": "reaction energy with its last product in the gas, from the layer and the gas apart", "eV": {"r²SCAN+rVV10": 0.46, "HSE06-D3(BJ)": 0.38, "optB88-vdW": 0.3, "rev-vdW-DF2": 0.55, "ωB97M-V": 0.22}, "agreement": "The slab's 5 methods with dispersion agree on the sign, and span 0.33 eV, or 72% of r²SCAN+rVV10's value."}], "states": [{"state": "the reaction's top", "energy_eV": 0.85, "lengths_Å": {"Ru129–O106": 2.67, "Ru129–C140": 2.51}, "height_of_its_Ru_above_the_undisturbed_layer's_highest_heavy_atom_Å": 0.1, "bonded_neighbours_Å": {"O106": "H107 0.96, Al75 1.73", "Ru129": "C144 1.88, C142 1.88, C131 2.08, C133 2.14, C132 2.27, C130 2.30, C140 2.51", "C140": "O141 1.14, Ru129 2.51"}, "bader_charges_e": {"O106": -1.41, "Ru129": 0.9, "C140": 1.07}, "gap_eV": {"r²SCAN+rVV10": 2.9, "HSE06-D3(BJ)": 3.79}, "dipole_e_Å": -0.28}, {"state": "the products on the surface", "energy_eV": 0.11, "lengths_Å": {"Ru129–O106": 2.22, "Ru129–C140": 3.99}, "height_of_its_Ru_above_the_undisturbed_layer's_highest_heavy_atom_Å": -0.2, "bonded_neighbours_Å": {"O106": "H107 0.97, Al75 1.76, Ru129 2.22", "Ru129": "C144 1.86, C142 1.88, C131 2.07, C133 2.17, C130 2.26, C132 2.27, O106 2.22", "C140": "O141 1.12"}, "bader_charges_e": {"O106": -1.39, "Ru129": 0.94, "C140": 1.2}, "gap_eV": {"r²SCAN+rVV10": 3.48, "HSE06-D3(BJ)": 4.35}, "dipole_e_Å": -0.4}, {"state": "the surface without what leaves", "energy_eV": 0.46, "lengths_Å": {"Ru129–O106": 2.23}, "height_of_its_Ru_above_the_undisturbed_layer's_highest_heavy_atom_Å": -0.2, "bonded_neighbours_Å": {"O106": "H107 0.96, Al75 1.76, Ru129 2.23", "Ru129": "C144 1.86, C142 1.88, C131 2.07, C133 2.17, C130 2.26, C132 2.27, O106 2.23"}, "bader_charges_e": {"O106": -1.36, "Ru129": 0.94}, "gap_eV": {"r²SCAN+rVV10": 3.53, "HSE06-D3(BJ)": 4.38}, "dipole_e_Å": -0.4}], "positions_Å": {"the reaction's top": "Al75 9.18 2.50 15.81; O106 10.26 2.51 17.17; H107 10.96 3.17 17.18; Ru129 9.70 3.48 19.59; C130 9.45 5.77 19.65; C131 8.28 4.98 19.83; C132 7.79 4.29 18.68; C133 8.28 4.18 21.03; H134 9.92 6.22 20.52; H135 9.61 6.25 18.70; H136 6.92 3.65 18.80; H137 7.96 4.72 17.70; H138 7.45 3.50 21.19; H139 8.72 4.60 21.93; C140 11.70 4.54 18.51; O141 12.51 5.25 18.87; C142 11.06 3.23 20.87; O143 11.79 3.09 21.75; C144 9.21 1.67 19.51; O145 8.82 0.59 19.45"}, "notes_on_the_results": {"doubts": ["Its saddle wasn't followed down to the reactants and the products."]}}, {"sort": "an attack at a lone pair of the inhibitor's N", "equation": "[C₄H₁₂NSi]* + Ru(tmm)(CO)₃ → [C₄H₁₂NSi]Ru(tmm)(CO)₂* + CO", "outcome": "DFT converged a saddle. On the way in between the inhibitors, the potential found no hump that lay above both its own top of the reaction and a level 1.1 eV under the gas.", "doubts": ["Some of these results are doubtful; see the notes after them."], "values": [{"quantity": "energy of the saddle, from the layer and the gas apart", "eV": {"r²SCAN+rVV10": 1.26, "HSE06-D3(BJ)": 1.34, "optB88-vdW": 1.06, "rev-vdW-DF2": 1.38, "ωB97M-V": 1.18}, "agreement": "The slab's 5 methods with dispersion agree on the sign, and span 0.32 eV, or 25% of r²SCAN+rVV10's value."}, {"quantity": "barrier, from the bound precursor to the saddle", "eV": {"r²SCAN+rVV10": 2.07, "HSE06-D3(BJ)": 2.19, "optB88-vdW": 2.02, "rev-vdW-DF2": 2.06, "ωB97M-V": 2.05}, "agreement": "The slab's 5 methods with dispersion span 0.17 eV, or 8% of r²SCAN+rVV10's value."}, {"quantity": "reaction energy with all the products on the surface, from the layer and the gas apart", "eV": {"r²SCAN+rVV10": 0.46, "HSE06-D3(BJ)": 0.51, "optB88-vdW": 0.32, "rev-vdW-DF2": 0.65, "ωB97M-V": 0.13}, "agreement": "The slab's 5 methods with dispersion agree on the sign, and span 0.52 eV, or 113% of r²SCAN+rVV10's value."}, {"quantity": "reaction energy with its last product in the gas, from the layer and the gas apart", "eV": {"r²SCAN+rVV10": 0.72, "HSE06-D3(BJ)": 0.73, "optB88-vdW": 0.59, "rev-vdW-DF2": 0.81, "ωB97M-V": 0.42}, "agreement": "The slab's 5 methods with dispersion agree on the sign, and span 0.39 eV, or 54% of r²SCAN+rVV10's value."}], "states": [{"state": "the reaction's top", "energy_eV": 1.26, "lengths_Å": {"Ru129–N121": 2.95, "Ru129–C140": 2.61}, "height_of_its_Ru_above_the_undisturbed_layer's_highest_heavy_atom_Å": 0.3, "bonded_neighbours_Å": {"N121": "C120 1.46, C122 1.46, Si111 1.78", "Ru129": "C144 1.86, C142 1.87, C131 2.08, C133 2.14, C130 2.25, C132 2.33", "C140": "O141 1.14"}, "bader_charges_e": {"N121": -1.44, "Ru129": 0.89, "C140": 1.12}, "gap_eV": {"r²SCAN+rVV10": 2.62, "HSE06-D3(BJ)": 3.51}, "dipole_e_Å": -0.18}, {"state": "the products on the surface", "energy_eV": 0.46, "lengths_Å": {"Ru129–N121": 2.29, "Ru129–C140": 4.11}, "height_of_its_Ru_above_the_undisturbed_layer's_highest_heavy_atom_Å": 0.5, "bonded_neighbours_Å": {"N121": "C120 1.48, C122 1.48, Si111 1.82, Ru129 2.29", "Ru129": "C144 1.85, C142 1.88, C131 2.08, C133 2.18, C130 2.26, C132 2.27, N121 2.29", "C140": "O141 1.13"}, "bader_charges_e": {"N121": -1.38, "Ru129": 0.92, "C140": 1.21}, "gap_eV": {"r²SCAN+rVV10": 3.59, "HSE06-D3(BJ)": 4.29}, "dipole_e_Å": -0.26}, {"state": "the surface without what leaves", "energy_eV": 0.72, "lengths_Å": {"Ru129–N121": 2.29}, "height_of_its_Ru_above_the_undisturbed_layer's_highest_heavy_atom_Å": 0.3, "bonded_neighbours_Å": {"N121": "C120 1.48, C122 1.48, Si111 1.82, Ru129 2.29", "Ru129": "C144 1.85, C142 1.88, C131 2.07, C133 2.18, C130 2.26, C132 2.26, N121 2.29"}, "bader_charges_e": {"N121": -1.38, "Ru129": 0.91}, "gap_eV": {"r²SCAN+rVV10": 3.47, "HSE06-D3(BJ)": 4.19}, "dipole_e_Å": -0.33}], "notes_on_the_results": {"doubts": ["Its saddle wasn't followed down to the reactants and the products."]}}], "rates": {"celsius": [150, 250, 350], "gas_pressure_Pa": 10, "log10_collisions_with_a_site_per_second": [4.2, 4.2, 4.1], "the_whole_molecule": {"vibrations": "estimated", "entropy_of_adsorption_J_per_mol_K_at_250_C_and_1_bar": -184, "desorption": {"log10_prefactor_per_second_at_250_C": 17.6, "arrhenius_activation_energy_eV_at_250_C": {"r²SCAN+rVV10": 0.69, "rev-vdW-DF2": 0.57, "optB88-vdW": 0.85, "HSE06-D3(BJ)": 0.73, "ωB97M-V": 0.76}, "log10_rate_constant_per_second": {"r²SCAN+rVV10": [9.3, 10.9, 11.9], "rev-vdW-DF2": [10.8, 12.1, 13.0], "optB88-vdW": [7.4, 9.3, 10.6], "HSE06-D3(BJ)": [8.8, 10.5, 11.6], "ωB97M-V": [8.5, 10.2, 11.4], "spread": [3.4, 2.8, 2.4]}}, "log10_share_of_sites_taken_if_it_did_not_react": {"r²SCAN+rVV10": [-5.1, -6.7, -7.8], "rev-vdW-DF2": [-6.6, -7.9, -8.8], "optB88-vdW": [-3.1, -5.2, -6.5], "HSE06-D3(BJ)": [-4.6, -6.3, -7.5], "ωB97M-V": [-4.2, -6.1, -7.3], "spread": [3.5, 2.7, 2.3]}}, "reactions": [{"equation": "O–H* + Ru(tmm)(CO)₃ → O–Ru(CO)₃(tmm·H)*", "note": "Its energy rises all the way to its products, with no transition state. By r²SCAN+rVV10 at 150 °C its product mostly falls back, so its rate rests on the assumed further step, and would be higher if that is quicker.", "vibrations": "estimated", "log10_rate_per_site_per_second_if_it_were_the_only_reaction": {"r²SCAN+rVV10": [-13.6, -13.6, -13.6], "rev-vdW-DF2": [-15.7, -15.4, -15.1], "optB88-vdW": [-11.3, -11.8, -12.1], "HSE06-D3(BJ)": [-13.7, -13.7, -13.7], "ωB97M-V": [-11.8, -12.1, -12.4], "spread": [4.4, 3.6, 3.0]}}, {"equation": "Ru(tmm)(CO)₃ → Ru(tmm)(CO)₂* + CO", "vibrations": "calculated and estimated", "over_its_transition_state_from_the_bound_molecule": {"log10_prefactor_per_second_at_250_C": 13.4, "arrhenius_activation_energy_eV_at_250_C": {"r²SCAN+rVV10": 1.63, "rev-vdW-DF2": 1.53, "optB88-vdW": 1.51, "HSE06-D3(BJ)": 1.66, "ωB97M-V": 1.67}, "log10_rate_constant_per_second": {"r²SCAN+rVV10": [-6.0, -2.3, 0.2], "rev-vdW-DF2": [-4.9, -1.4, 1.0], "optB88-vdW": [-4.6, -1.1, 1.2], "HSE06-D3(BJ)": [-6.3, -2.5, 0.0], "ωB97M-V": [-6.4, -2.7, -0.1], "spread": [1.8, 1.6, 1.3]}}, "log10_reverse_rate_constant_per_second": {"r²SCAN+rVV10": [3.6, 5.3, 6.4], "rev-vdW-DF2": [4.4, 5.9, 7.0], "optB88-vdW": [4.1, 5.6, 6.7], "HSE06-D3(BJ)": [2.4, 4.3, 5.6], "ωB97M-V": [1.0, 3.2, 4.7], "spread": [3.4, 2.7, 2.3]}, "desorption_of_its_by_product": {"log10_prefactor_per_second_at_250_C": 15.1, "arrhenius_activation_energy_eV_at_250_C": {"r²SCAN+rVV10": 0.24, "rev-vdW-DF2": 0.23, "optB88-vdW": 0.33, "HSE06-D3(BJ)": 0.28, "ωB97M-V": 0.25}, "log10_rate_constant_per_second": {"r²SCAN+rVV10": [12.2, 12.8, "at once"], "rev-vdW-DF2": [12.3, 12.8, "at once"], "optB88-vdW": [11.1, 11.9, 12.4], "HSE06-D3(BJ)": [11.7, 12.4, 12.8], "ωB97M-V": [12.1, 12.7, 13.0], "spread": [1.2, 0.9, null]}}, "log10_chance_that_a_colliding_molecule_reacts_before_it_leaves": {"r²SCAN+rVV10": [-15.3, -13.2, -11.7], "rev-vdW-DF2": [-15.6, -13.5, -12.0], "optB88-vdW": [-11.9, -10.5, -9.4], "HSE06-D3(BJ)": [-15.1, -13.1, -11.6], "ωB97M-V": [-14.9, -12.9, -11.5], "spread": [3.7, 3.0, 2.6]}, "log10_rate_per_site_per_second_if_it_were_the_only_reaction": {"r²SCAN+rVV10": [-11.0, -9.0, -7.6], "rev-vdW-DF2": [-11.4, -9.3, -7.8], "optB88-vdW": [-7.7, -6.3, -5.3], "HSE06-D3(BJ)": [-10.9, -8.9, -7.5], "ωB97M-V": [-10.7, -8.7, -7.3], "spread": [3.7, 3.0, 2.5]}}, {"equation": "[C₄H₁₂NSi]* + Ru(tmm)(CO)₃ → [C₄H₁₂NSi]Ru(tmm)(CO)₂* + CO, where the inhibitor's group is in square brackets", "vibrations": "estimated", "over_its_transition_state_from_the_bound_molecule": {"log10_prefactor_per_second_at_250_C": 12.8, "log10_rate_constant_per_second": {"r²SCAN+rVV10": [-11.6, -6.9, -3.7], "rev-vdW-DF2": [-11.5, -6.8, -3.7], "optB88-vdW": [-11.0, -6.5, -3.4], "HSE06-D3(BJ)": [-13.0, -8.1, -4.7], "ωB97M-V": [-11.3, -6.7, -3.6], "spread": [2.0, 1.6, 1.3]}}, "log10_rate_per_site_per_second_if_it_were_the_only_reaction": {"r²SCAN+rVV10": [-16.6, -13.6, -11.5], "rev-vdW-DF2": [-18.0, -14.8, -12.5], "optB88-vdW": [-14.2, -11.6, -9.9], "HSE06-D3(BJ)": [-17.6, -14.4, -12.2], "ωB97M-V": [-15.6, -12.8, -10.8], "spread": [3.8, 3.2, 2.6]}}]}}, "run_times": ["annealing of the layer with the learned potential PET-MAD and D3(BJ), 2 runs (128 to 145 atoms): 451 to 628 s each on 16 vCPUs (AMD EPYC, Intel Xeon).", "search for the precursor's poses on the layer with the learned potential PET-MAD and D3(BJ), 2 runs (145 to 162 atoms): 826 to 915 s each on 16 vCPUs (AMD EPYC).", "search for the precursor's reaction in the layer with the learned potential PET-MAD and D3(BJ), 6 runs (145 to 162 atoms): 3,141 to 5,505 s each on 16 vCPUs (AMD EPYC, Intel Xeon).", "r²SCAN+rVV10 relaxation of a molecule in the DFT code, with the learned potential PET-MAD choosing the steps, 2 runs (2 to 17 atoms): 14 to 42 s each on 8 vCPUs (AMD EPYC).", "r²SCAN+rVV10 single point of a molecule in the DFT code, with a search for lower electronic states, 2 runs (2 to 17 atoms): 18 to 45 s each on 8 vCPUs (AMD EPYC).", "r²SCAN+rVV10 relaxation, with the learned potential PET-MAD choosing the steps, 24 runs (128 to 162 atoms): 29 to 121 s each on 16 vCPUs (AMD EPYC, Intel Xeon).", "anneals by molecular dynamics, and relaxations with a learned potential, and not DFT, 10 runs (145 to 162 atoms): 65 to 170 s each on one shared H100.", "r²SCAN+rVV10 single point, with a search for lower electronic states, 21 runs (128 to 162 atoms): 68 to 275 s each on 16 vCPUs (AMD EPYC, Intel Xeon).", "r²SCAN+rVV10 search for a saddle in the DFT code, with the learned potential PET-MAD choosing the steps, 11 runs (145 to 162 atoms): 98 to 817 s each on 16 vCPUs (AMD EPYC, Intel Xeon).", "rev-vdW-DF2 single point, with a search for lower electronic states, 3 runs (128 to 162 atoms): 35 to 99 s each on 16 vCPUs (AMD EPYC).", "optB88-vdW single point, with a search for lower electronic states, 3 runs (128 to 162 atoms): 57 to 72 s each on 16 vCPUs (AMD EPYC, Intel Xeon).", "HSE06-D3(BJ) single point, with a search for lower electronic states (145 atoms): 17 s on one H200.", "ωB97M-V single point, with a search for lower electronic states, 2 runs (128 to 145 atoms): 27 to 28 s each on one H200.", "rev-vdW-DF2 single point of a molecule in the DFT code, with a search for lower electronic states, 2 runs (2 to 17 atoms): 12 to 36 s each on 8 vCPUs (AMD EPYC).", "optB88-vdW single point of a molecule in the DFT code, with a search for lower electronic states, 2 runs (2 to 17 atoms): 10 to 38 s each on 8 vCPUs (AMD EPYC).", "HSE06-D3(BJ) single point of a molecule in the DFT code, with a search for lower electronic states (17 atoms): 16 s on one H200.", "ωB97M-V single point of a molecule in the DFT code, with a search for lower electronic states (17 atoms): 24 s on one H200.", "HSE06-D3(BJ) single point of a molecule in the DFT code, with a search for lower electronic states (2 atoms): 11 s on 8 vCPUs (AMD EPYC).", "ωB97M-V single point of a molecule in the DFT code, with a search for lower electronic states (2 atoms): 28 s on 8 vCPUs (AMD EPYC).", "rev-vdW-DF2 single points on 9 structures in the DFT code, with a search for lower electronic states, 2 runs (145 to 162 atoms): 472 to 520 s each on 16 vCPUs (AMD EPYC, Intel Xeon).", "optB88-vdW single points on 9 structures in the DFT code, with a search for lower electronic states, 2 runs (145 to 162 atoms): 525 to 594 s each on 16 vCPUs (AMD EPYC, Intel Xeon).", "HSE06-D3(BJ) single points on 9 structures in the DFT code, with a search for lower electronic states, 2 runs (145 to 162 atoms): 109 to 114 s each on one H200.", "ωB97M-V single points on 9 structures in the DFT code, with a search for lower electronic states, 2 runs (145 to 162 atoms): 251 to 264 s each on one H200.", "HSE06-D3(BJ) single point, with a search for lower electronic states (128 atoms): 20 s on one H100.", "r²SCAN+rVV10 force constants by finite differences in the DFT code, 3 runs (128 to 145 atoms): 251 to 1,024 s each on 16 vCPUs (AMD EPYC, Intel Xeon).", "r²SCAN+rVV10 force constants by finite differences in the DFT code (17 atoms): 810 s on 8 vCPUs (AMD EPYC).", "HSE06-D3(BJ) single point, with a search for lower electronic states (162 atoms): 273 s on 16 vCPUs (Intel Xeon).", "ωB97M-V single point, with a search for lower electronic states (162 atoms): 992 s on 16 vCPUs (AMD EPYC)."]}